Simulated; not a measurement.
{"formula": "Mg2NbIr2", "space_group": "Cmmm", "property": "relaxed structure and formation energy", "method": {"name": "r²SCAN", "program": "our DFT code", "known_error": "On alloys and other crystals with few anions or none in our tests, it missed measured formation enthalpies by 0.05 eV per atom and volumes by 1.5% on average. Its competing phases and elements may have used any of our builds. Put on one zero, their energies agreed within 0.13 meV per atom in nine of ten, but about one magnetic run in fifty ended in another state."}, "notes": ["A learned potential took the relaxation's first steps, and DFT finished it. No distortion of lower symmetry was looked for, except any that an order of spins or orbitals brings, so the crystal may be unstable against one.", "The values with spin–orbit coupling rest on a further run, with no atom moved. All the others leave it out. In our tests on six compounds, our DFT code and VASP differed by 0.01 eV per atom on average in the coupling's effect on the formation energy.", "The hull is built from a list of measured and predicted phases of these elements, in the same method. Most of those were relaxed by a learned potential and then loosely by DFT, which in a few left the potential's cell as it was.", "In our tests the cohesive energies of 22 transition metals missed by 0.4 eV per atom on average, and a compound carries its elements' errors in proportion.", "The states at the Fermi level are averaged over about 0.1 eV.", "The formation energy is relative to hcp Mg, bcc Nb and fcc Ir.", "Our list of phases has no other structure of this formula, so none was compared."], "values": {"formation_energy_eV_per_atom": -0.442, "energy_above_hull_meV_per_atom": 66, "cohesive_energy_eV_per_atom": 5.26, "band_gap_eV": 0.0, "states_at_fermi_level_per_eV_per_atom": 0.53, "unenhanced_sommerfeld_coefficient_mJ_per_K2_per_mol_of_atoms": 1.26, "density_g_per_cm3": 9.92, "volume_Å3_per_atom": 17.62, "magnetic_order": "none", "formation_energy_with_spin_orbit_eV_per_atom": -0.43, "band_gap_with_spin_orbit_eV": 0.0, "states_at_fermi_level_with_spin_orbit_per_eV_per_atom": 0.53, "dimensions_of_bonding": 3, "is_polar": false, "nearest_neighbours_Å": {"Mg–Ir": 2.72, "Nb–Ir": 2.73}, "neighbours": {"Mg": "4 Ir at 2.72 Å and 6 Mg (2 at 2.99, 2 at 3.01 and 2 at 3.30 Å)", "Nb": "8 Ir at 2.73 Å and 4 Nb (2 at 2.99 and 2 at 3.01 Å)", "Ir": "4 Mg at 2.72 Å, 4 Nb at 2.73 Å and 4 Ir (2 at 2.99 and 2 at 3.01 Å)"}, "shortest_distances_of_other_pairs_Å": {"Mg–Nb": 3.42}, "lowest_mixture_of_other_formulas": [{"formula": "Mg2NbIr3", "space_group": "Cmmm", "share_of_atoms": 0.6, "formation_energy_eV_per_atom": -0.582, "structure_is_from": "Alexandria"}, {"formula": "Mg3Ir", "space_group": "P6_3cm", "share_of_atoms": 0.267, "formation_energy_eV_per_atom": -0.35, "structure_is_from": "the Materials Project"}, {"formula": "Nb3Ir", "space_group": "Pm-3n", "share_of_atoms": 0.133, "formation_energy_eV_per_atom": -0.487, "structure_is_from": "the Materials Project"}], "energy_above_that_mixture_meV_per_atom": 66}, "structure": {"cell": {"a": 3.013, "b": 19.56, "c": 2.989}, "sites": [["Mg", "4i", 0, 0.1748, 0], ["Nb", "2a", 0, 0, 0], ["Ir", "4j", 0, 0.4124, 0.5]], "relaxed_in": "r²SCAN", "before_relaxation": {"source": "a calculated one from the Alexandria database", "space_group": "Cmmm", "cell": {"a": 3.021, "b": 19.706, "c": 2.998}, "sites": [["Mg", "4i", 0, 0.1764, 0], ["Nb", "2a", 0, 0, 0], ["Ir", "4j", 0, 0.4111, 0.5]]}}, "notes_on_the_results": {"notes": ["No lower state came from starting with parallel or opposed spins."]}, "run_times": {"relaxation_and_ground_state": ["The learned potential PET-MAD, first guess at the structure, which DFT may not use (5 atoms): 11 s on 4 vCPUs (AMD EPYC).", "Our DFT code, r²SCAN single point, 9 runs: from 5 s (5 atoms, 384 k-points, light settings) to 20 s (10 atoms, 192 k-points, spin-polarised, light settings) on 4 vCPUs (AMD EPYC), summing to 90 s.", "Our DFT code, r²SCAN single point, 2 runs (10 atoms, spin-polarised, light settings): 9 s (240 k-points) and 9 s (196 k-points) on 16 vCPUs (AMD EPYC).", "Our DFT code, r²SCAN relaxation, 2 runs (5 atoms, 528 k-points): 14 s (5 steps) and 16 s (6 steps) on 4 vCPUs (AMD EPYC).", "Our DFT code, r²SCAN relaxation (5 atoms, 1,040 k-points, 6 steps): 10 s on 16 vCPUs (AMD EPYC).", "Our DFT code, r²SCAN single point with band energies (5 atoms, 484 k-points, bands at 410 k-points): 18 s on 4 vCPUs (AMD EPYC).", "Our DFT code, r²SCAN single point with density of states (5 atoms, 196 k-points, 1,568-point k-mesh for the density of states): 14 s on 4 vCPUs (AMD EPYC).", "Our DFT code, r²SCAN+SOC single point with density of states (5 atoms, 196 k-points, 1,568-point k-mesh for the density of states): 11 s on 16 vCPUs (AMD EPYC).", "Together these used 21 vCPU-minutes."]}}